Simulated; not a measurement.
{"formula": "Cs2PbO2", "space_group": "P-1", "property": "orbital make-up of the electronic states", "method": {"name": "r²SCAN+rVV10, with Löwdin's projections of the states", "program": "our DFT code", "known_error": "In our tests on 61 crystals, our DFT code and VASP agreed within 0.05 eV on a centre and 1 point on a share nine times in ten, but another choice of orbitals often changes a share by 10 to 60% of itself, and typically moves a centre by 0.1 eV, or by 0.3 for an early metal's d and 0.7 for a metal's p."}, "notes": ["Our DFT code projects the states on free atoms' orbitals, made orthogonal by Löwdin's method, and our own script averages over energy, so counts and shares are approximate.", "A shell's centre is the mean energy of the middle 80% of its filled states, over all its element's atoms, and its marks are the means around their 10% and 90% points. Its count includes its share of the bonds, so a formally empty shell has one too.", "What a shell has below the lowest energy that is counted, as in the 2s bands of N, O and F, is left out, so its count can be short.", "Energies are from the valence-band top, and states are counted down to −12 eV, or −17 for Cs 5p and Pb 6s. A shell may have gaps between its marks, so its centre is a mean and needn't be a level. Weight in a distant band can pull a mark far out, and the centre too.", "The shares of the highest filled and the lowest empty state are means over any states that are degenerate with them. Those within 0.3 eV can differ, since a flatter band nearby can outweigh that state.", "The rest of the states lies in shells that aren't named, such as most elements' outer s, or in no orbital, as between the atoms. Most metals' empty p shells aren't projected on, so their neighbours' counts and shares take in part of that weight.", "The empty d shell of Cs isn't projected on, so the other atoms' shares take in part of that weight.", "These states are calculated without spin–orbit coupling, which would split Cs 5p and Pb 6p.", "The remaining notes are on the crystal's structure and ground state.", "The gap in r²SCAN+rVV10 is typically 20 to 30% too narrow, by our tests."], "values": {"filled_shells": {"Cs 5p": {"electrons_per_atom": 5.9, "centre_eV": -8.21, "lower_mark_eV": -8.9, "upper_mark_eV": -7.6}, "Pb 6s": {"electrons_per_atom": 1.5, "centre_eV": -6.39, "lower_mark_eV": -7.6, "upper_mark_eV": -1.7}, "Pb 6p": {"electrons_per_atom": 1.4, "centre_eV": -2.04, "lower_mark_eV": -4.6, "upper_mark_eV": -0.5}, "O 2p": {"electrons_per_atom": 5.1, "centre_eV": -1.45, "lower_mark_eV": -4.0, "upper_mark_eV": -0.5}}, "shares_within_0.3_eV_of_the_valence_band_top_percent": {"O 2p": 69, "Pb 6p": 14, "Pb 6s": 10, "the rest": 7}, "shares_within_0.3_eV_of_the_conduction_band_bottom_percent": {"Pb 6p": 55, "O 2p": 11, "the rest": 34}, "shares_of_the_highest_filled_state_percent": {"O 2p": 69, "Pb 6p": 13, "Pb 6s": 13, "the rest": 5}, "shares_of_the_lowest_empty_state_percent": {"Pb 6p": 53, "O 2p": 12, "the rest": 35}}, "structure": {"cell": {"a": 7.798, "b": 8.022, "c": 10.778, "alpha": 77.19, "beta": 70.15, "gamma": 60.8}, "sites": [["Cs", "2i", -0.0023, 0.2501, 0.497], ["Cs", "2i", 0.012, 0.0545, 0.1774], ["Cs", "2i", 0.4643, 0.9278, 0.8616], ["Cs", "2i", 0.4947, 0.4424, 0.8132], ["Pb", "2i", 0.0349, 0.5575, 0.1259], ["Pb", "2i", 0.4918, 0.2001, 0.5293], ["O", "2i", 0.1919, 0.3161, 0.9904], ["O", "2i", 0.2074, 0.7086, 0.0264], ["O", "2i", 0.2921, 0.9135, 0.3591], ["O", "2i", 0.3344, 0.015, 0.6222]], "relaxed_in": "r²SCAN+rVV10", "starting_structure": "a calculated one from the Materials Project"}, "ground_state": {"method": "r²SCAN+rVV10", "program": "our DFT code", "energy_above_hull_meV_per_atom": 0, "magnetic_order": "none"}, "notes_on_the_results": {"notes": ["The highest energy at which Cs 5p holds most of the states is −7.43 eV, and the next band begins 0.25 eV above that."]}, "run_times": {"this_property": ["Our DFT code, r²SCAN+rVV10 single point with density of states (20 atoms, 48 k-points, 432-point k-mesh for the density of states): 92 s on 16 vCPUs (AMD EPYC)."]}}